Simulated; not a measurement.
{"material": "amorphous Ti₇₄Nb₂₀Si₆ oxide", "nominal_atomic_percent": {"Nb": 6.45, "O": 67.74, "Si": 1.94, "Ti": 23.87}, "how_its_cells_were_made": "The learned potential PET-MAD-S 1.6 cooled 6 melts of about 98 atoms (starting temperature 2700 to 3200 K) at 59 to 71 K/ps, with its pressure corrected to DFT's, to 45% of their starting temperature, and then to 300 K in a few ps. VASP, in r²SCAN+rVV10 without spin, then relaxed each glass's atoms and volume at 0 K. Springs kept the hot anions from pairing. So fast a quench leaves more disorder than a real glass has, and the composition may really crystallise or unmix.", "cell": "Number 1 of 6. One cell's values scatter about the glass's.", "atoms_in_the_cell": {"Nb": 6, "O": 67, "Si": 2, "Ti": 24}, "structure": {"method": "A learned potential's quench, last relaxed in r²SCAN+rVV10 by our DFT code.", "cubic_cell_side_angstrom": 10.469, "positions_angstrom": {"Nb": [[3.65, 3.57, 5.7], [8.48, 7.5, 1.39], [1.03, 2.12, 6.06], [9.36, 6.46, 7.28], [6.14, 9.85, 1.22], [6.37, 6.41, 8.83]], "O": [[1.08, 2.76, 1.05], [2.01, 8.82, 1.84], [3.95, 6.88, 0.71], [2.52, 3.93, 9.53], [5.14, 7.82, 8.99], [10.08, 4.52, 10.25], [6.86, 9.83, 4.6], [2.42, 9.14, 9.22], [3.37, 1.57, 9.17], [5.18, 1.12, 5.04], [4.9, 8.27, 5.53], [6.14, 6.29, 3.85], [6.66, 10.05, 7.31], [8.52, 6.07, 5.73], [7.43, 6.78, 0.02], [7.35, 2.67, 4.65], [3.36, 2.92, 3.96], [0.83, 6.82, 3.24], [9.33, 2.7, 2.23], [2.28, 7.87, 6.36], [1.75, 3.99, 6.09], [1.22, 10.39, 6.68], [10.45, 8.01, 7.69], [7.05, 1.22, 1.63], [9.12, 10.34, 8.15], [0.97, 1.92, 7.98], [8.86, 9.04, 5.98], [0.19, 10.44, 1.76], [0.15, 4.33, 3.64], [8.62, 7.58, 3.49], [8.16, 9.52, 2.03], [0.19, 9.26, 4.29], [3.63, 6.57, 3.18], [6.22, 8.02, 1.79], [5.87, 4.81, 1.87], [1.55, 7.18, 10.46], [6.02, 6.2, 6.98], [2.71, 0.97, 2.02], [7.6, 3.71, 0.2], [2.9, 10.26, 4.26], [7.92, 7.79, 8.02], [2.92, 1.8, 6.26], [9.8, 8.33, 0.37], [9.37, 5.89, 1.88], [4.21, 2.9, 0.72], [3.46, 5.63, 5.82], [0.32, 6.54, 5.69], [8.69, 0.82, 3.78], [8.28, 4.63, 3.77], [9.09, 1.17, 0.03], [1.61, 5.16, 1.28], [5.2, 0.11, 2.74], [4.55, 3.37, 7.4], [4.21, 10.3, 7.56], [0.76, 1.46, 4.24], [6.91, 10.02, 9.94], [8.97, 2.81, 8.53], [4.59, 10.17, 0.15], [5.72, 2.67, 2.9], [5.84, 2.06, 9.53], [1.15, 0.49, 9.91], [0.44, 5.43, 8.0], [2.76, 6.24, 8.46], [9.78, 2.94, 5.88], [5.4, 4.95, 9.46], [8.21, 5.28, 8.51], [5.37, 4.35, 5.14]], "Si": [[8.67, 4.04, 9.52], [8.12, 9.31, 7.43]], "Ti": [[1.31, 10.33, 3.29], [1.38, 5.32, 9.74], [5.12, 6.49, 2.14], [2.13, 6.86, 2.07], [1.89, 6.1, 6.7], [2.36, 0.36, 8.21], [2.49, 1.95, 0.48], [8.57, 9.35, 4.15], [3.36, 7.58, 9.55], [9.69, 6.03, 4.04], [1.02, 9.16, 0.33], [0.71, 8.71, 6.13], [0.07, 4.19, 1.76], [4.32, 3.39, 9.14], [9.19, 2.91, 4.16], [3.83, 1.15, 3.52], [5.14, 6.45, 5.42], [6.47, 4.3, 3.71], [6.06, 2.97, 1.01], [9.04, 0.89, 1.74], [9.88, 1.29, 8.92], [5.27, 9.95, 6.0], [5.45, 0.32, 9.07], [6.71, 1.17, 3.79]]}}, "density": {"method": "The volume that VASP's r²SCAN+rVV10 gave after the learned potential's quench.", "known_error": "It was 4% from the measured density (root mean square) in 45 oxide glasses and dense films.", "g_per_cm3": 4.1}, "thermal_conductivity": {"method": "Calculated by the harmonic theory of Allen and Feldman, in r²SCAN+rVV10 without spin, by our plane-wave PAW DFT code. That relaxed the cell's atoms again at its volume, to 0.003 eV/Å, and found its force constants by perturbation theory, at 500 eV and Γ. They were interpolated to 4×4×4 wavevectors, with the long-ranged forces of the Born charges. A mode's diffusivity sums its couplings to the others by the heat flux, and we gave that sum's delta function a Gaussian's standard deviation of 1.3 meV, which is four spacings of the lower half of the modes. The modes have Bose–Einstein statistics, and the structure is frozen at every temperature. Anharmonicity, the long free paths of sound waves, any electrons' heat and a film's interfaces are left out.", "known_error": "It usually reads low, and it failed its check on films. For about 55 bulk oxide glasses at room temperature, it gave a median 0.8 of the measured value, and 0.65 to 1.1 for eight in ten. About a quarter of those were measured as diffusivities, which we multiplied by our own heat capacities. For 19 oxide and nitride films the median was 0.8 too, but that range was 0.5 to 1.6, and it predicted the changes between one laboratory's films no better than assuming none. In–Zn and In–Ga–Zn oxides read 0.45 to 0.75, and no oxide of Hf or Zr could be checked. Other temperatures are nearly unchecked, and the cold values can be much lower still, as Si₃N₄'s was at 100 K.", "at_300_k_w_per_m_k": 1.1, "along_x_y_and_z_at_300_k_w_per_m_k": [1.12, 1.12, 1.06], "by_temperature_w_per_m_k": {"100 K": 0.494, "150 K": 0.724, "200 K": 0.892, "250 K": 1.01, "300 K": 1.1, "400 K": 1.21, "500 K": 1.27, "600 K": 1.31}}, "dielectric_response": {"method": "Perturbation theory in r²SCAN+rVV10 by our DFT code, on a shifted 2×2×2 mesh, with the ions' part from the harmonic modes at Γ. One soft mode can dominate that part in a cell.", "known_error": "These weren't themselves checked against measurements. In 356 oxide cells both constants were a median 2% above those of a method in VASP, whose static constant erred by about 25% against measured oxides. That one was 1.6 to 1.8 times too high for five of nine films with much La or Zr, and only 0.4 to 0.6 of the four highest measured constants, those of Nb₂O₅, SrTa₂O₆, LaLuO₃ and a bismuth borate.", "electronic_dielectric_constant": 5.37, "static_dielectric_constant": 26.9, "mean_born_charges_e": {"Nb": 6.33, "O": -2.57, "Si": 4.32, "Ti": 5.24}}, "run_times": ["r²SCAN+rVV10 relaxation, perturbation theory with a field and Allen–Feldman sums in our DFT code (99 atoms): 530 s on 16 vCPUs (AMD EPYC)."]}